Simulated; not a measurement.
{"material": "amorphous P₀.₆Al₀.₄O₂.₁ on GaN", "family": "amorphous insulators on GaN and silicon carbide", "design": {"channel": "GaN", "host": "P", "guest": "Al", "share": 0.4, "nitrogen": 0}, "what": "one periodic stack of amorphous P₀.₆Al₀.₄O₂.₁ and GaN(0001), with two interfaces", "formula": "Al16Ga120H18N120O93P24", "method": "Quenched from the melt with the learned potential PET-MAD, and partly relaxed in r²SCAN with the channel's inner planes held. The barriers use this stack's line-up, HSE06 edges for the channel, and dielectric-dependent PBE0 edges for the vibrating glass. The channel is two mirrored halves, whose backs are capped with hydrogen and face each other across a gap.", "check_against_measurements": {"summary": "Barriers for holes were compared with 18 photoemission values from three groups, mostly of simple oxides on GaN. A change of insulator within one group's values was 0.63 eV off, against 1.03 eV for predicting no change, but among the metal oxides alone it was hardly better than predicting no change. Barriers for electrons failed the same check (1.6 eV off, no better than no change), and oxynitrides, the interface's own dipole and the other properties are unchecked.", "properties": {"barrier for holes": {"bar": "missed, with an error in a change of 0.63 eV, where 0.5 was allowed and predicting no change gives 1.03", "least_change_taken_as_resolved": "0.65 eV"}}, "failed": {"barrier for electrons": "an error in a change of 1.63 eV, against a bar of 0.50 and 1.60 for predicting no change"}}, "known_limit": "Against 12 measured cases on GaN and SiC, ten of this method's conduction edges were within about 0.8 eV, as often high as low. MgO's was about 3 eV too low, and that of an oxide of Al and Ti 1.5 eV too high. So a change in the barrier for electrons between insulators was no better than predicting none.", "caveats": ["By our own rule, a cell is partly crystallised if its cations' strongest Bragg peak is over half a perfect crystal's. Glassy ones have 0.15 to 0.4 of it, and some lie between.", "The hybrid's gaps of these glasses can miss those of real films by about 2 eV either way. Silica's is 9.9 eV against a measured 8.9 (Afanas'ev and Stesmans, 2000), and MgO's barriers on GaN are 2.3 eV for holes and 0.1 for electrons, against a measured 1.2 and 2.8 (Supardan and colleagues, 2019)."], "quench_ps": 13.8, "partly_crystallised": false, "strongest_bragg_peak_of_the_cations": 0.209, "barriers_ev": {"electrons": 3.892, "holes": 2.196}, "r2scan_gap_at_one_k_point_ev": 1.677, "largest_force_left_ev_angstrom": 0.051, "structure_from_learned_potential": {"lattice_angstrom": [[9.567, 5.524, 0.0], [-9.567, 5.524, 0.0], [0.0, 0.0, 51.295]], "sites_fractional": [["Ga", 0.0077, 0.5019, 0.5461], ["Ga", 0.1622, 0.8301, 0.5481], ["Ga", 0.0105, 0.0029, 0.5479], ["Ga", 0.1768, 0.3353, 0.5474], ["Ga", 0.3421, 0.673, 0.5462], ["Ga", 0.3351, 0.1751, 0.5489], ["Ga", 0.4787, 0.4845, 0.5463], ["Ga", 0.6663, 0.8361, 0.5465], ["Ga", 0.5037, 0.008, 0.5458], ["Ga", 0.6706, 0.336, 0.5449], ["Ga", 0.8293, 0.674, 0.5499], ["Ga", 0.8369, 0.168, 0.5443], ["N", 0.1734, 0.6716, 0.5345], ["N", 0.329, 0.0013, 0.5363], ["N", 0.1681, 0.167, 0.5334], ["N", 0.3301, 0.5065, 0.5325], ["N", 0.5025, 0.8418, 0.5336], ["N", 0.5021, 0.3329, 0.5336], ["N", 0.6547, 0.6595, 0.5362], ["N", 0.8389, 0.9986, 0.5353], ["N", 0.6714, 0.1705, 0.5328], ["N", 0.8392, 0.5079, 0.5365], ["N", 0.9983, 0.8315, 0.535], ["N", 0.0083, 0.3362, 0.5344], ["Ga", 0.1684, 0.6681, 0.4965], ["Ga", 0.3318, 0.0003, 0.4973], ["Ga", 0.167, 0.1667, 0.4963], ["Ga", 0.3326, 0.5006, 0.4955], ["Ga", 0.5, 0.8343, 0.496], ["Ga", 0.4991, 0.3326, 0.496], ["Ga", 0.6648, 0.6651, 0.4973], ["Ga", 0.8348, 0.9994, 0.4966], ["Ga", 0.6669, 0.1668, 0.4954], ["Ga", 0.8345, 0.5021, 0.4971], ["Ga", 0.9999, 0.8332, 0.497], ["Ga", 0.0025, 0.3343, 0.4963], ["N", 0.0, 0.5, 0.4839], ["N", 0.1667, 0.8333, 0.4839], ["N", 0.0, 0.0, 0.4839], ["N", 0.1667, 0.3333, 0.4839], ["N", 0.3333, 0.6667, 0.4839], ["N", 0.3333, 0.1667, 0.4839], ["N", 0.5, 0.5, 0.4839], ["N", 0.6667, 0.8333, 0.4839], ["N", 0.5, 0.0, 0.4839], ["N", 0.6667, 0.3333, 0.4839], ["N", 0.8333, 0.6667, 0.4839], ["N", 0.8333, 0.1667, 0.4839], ["Ga", 0.0, 0.5, 0.4457], ["Ga", 0.1667, 0.8333, 0.4457], ["Ga", 0.0, 0.0, 0.4457], ["Ga", 0.1667, 0.3333, 0.4457], ["Ga", 0.3333, 0.6667, 0.4457], ["Ga", 0.3333, 0.1667, 0.4457], ["Ga", 0.5, 0.5, 0.4457], ["Ga", 0.6667, 0.8333, 0.4457], ["Ga", 0.5, 0.0, 0.4457], ["Ga", 0.6667, 0.3333, 0.4457], ["Ga", 0.8333, 0.6667, 0.4457], ["Ga", 0.8333, 0.1667, 0.4457], ["N", 0.1667, 0.6667, 0.4332], ["N", 0.3333, 1.0, 0.4332], ["N", 0.1667, 0.1667, 0.4332], ["N", 0.3333, 0.5, 0.4332], ["N", 0.5, 0.8333, 0.4332], ["N", 0.5, 0.3333, 0.4332], ["N", 0.6667, 0.6667, 0.4332], ["N", 0.8333, 1.0, 0.4332], ["N", 0.6667, 0.1667, 0.4332], ["N", 0.8333, 0.5, 0.4332], ["N", 0.0, 0.8333, 0.4332], ["N", 1.0, 0.3333, 0.4332], ["Ga", 0.1667, 0.6667, 0.3951], ["Ga", 0.3333, 1.0, 0.3951], ["Ga", 0.1667, 0.1667, 0.3951], ["Ga", 0.3333, 0.5, 0.3951], ["Ga", 0.5, 0.8333, 0.3951], ["Ga", 0.5, 0.3333, 0.3951], ["Ga", 0.6667, 0.6667, 0.3951], ["Ga", 0.8333, 1.0, 0.3951], ["Ga", 0.6667, 0.1667, 0.3951], ["Ga", 0.8333, 0.5, 0.3951], ["Ga", 0.0, 0.8333, 0.3951], ["Ga", 1.0, 0.3333, 0.3951], ["N", 0.0, 0.5, 0.3826], ["N", 0.1667, 0.8333, 0.3826], ["N", 0.0, 0.0, 0.3826], ["N", 0.1667, 0.3333, 0.3826], ["N", 0.3333, 0.6667, 0.3826], ["N", 0.3333, 0.1667, 0.3826], ["N", 0.5, 0.5, 0.3826], ["N", 0.6667, 0.8333, 0.3826], ["N", 0.5, 0.0, 0.3826], ["N", 0.6667, 0.3333, 0.3826], ["N", 0.8333, 0.6667, 0.3826], ["N", 0.8333, 0.1667, 0.3826], ["Ga", 0.0, 0.5, 0.3445], ["Ga", 0.1667, 0.8333, 0.3445], ["Ga", 0.0, 0.0, 0.3445], ["Ga", 0.1667, 0.3333, 0.3445], ["Ga", 0.3333, 0.6667, 0.3445], ["Ga", 0.3333, 0.1667, 0.3445], ["Ga", 0.5, 0.5, 0.3445], ["Ga", 0.6667, 0.8333, 0.3445], ["Ga", 0.5, 0.0, 0.3445], ["Ga", 0.6667, 0.3333, 0.3445], ["Ga", 0.8333, 0.6667, 0.3445], ["Ga", 0.8333, 0.1667, 0.3445], ["N", 0.1667, 0.6667, 0.332], ["N", 0.3333, 1.0, 0.332], ["N", 0.1667, 0.1667, 0.332], ["N", 0.3333, 0.5, 0.332], ["N", 0.5, 0.8333, 0.332], ["N", 0.5, 0.3333, 0.332], ["N", 0.6667, 0.6667, 0.332], ["N", 0.8333, 1.0, 0.332], ["N", 0.6667, 0.1667, 0.332], ["N", 0.8333, 0.5, 0.332], ["N", 0.0, 0.8333, 0.332], ["N", 1.0, 0.3333, 0.332], ["H", 0.3333, 1.0, 0.3121], ["H", 0.1667, 0.1667, 0.3121], ["H", 0.3333, 0.5, 0.3121], ["H", 0.5, 0.8333, 0.3121], ["H", 0.6667, 0.6667, 0.3121], ["H", 0.6667, 0.1667, 0.3121], ["H", 0.8333, 0.5, 0.3121], ["H", 0.0, 0.8333, 0.3121], ["H", 1.0, 0.3333, 0.3121], ["Ga", 0.0076, 0.4978, 0.9975], ["Ga", 0.1732, 0.8326, 0.0014], ["Ga", 0.0092, 0.0038, 0.9995], ["Ga", 0.1646, 0.3311, 0.0006], ["Ga", 0.3326, 0.6659, 0.0], ["Ga", 0.3355, 0.1614, 0.005], ["Ga", 0.5002, 0.5002, 0.0013], ["Ga", 0.6669, 0.8255, 0.9974], ["Ga", 0.5001, 0.9967, 0.0036], ["Ga", 0.6602, 0.3302, 0.9989], ["Ga", 0.8478, 0.6691, 0.9978], ["Ga", 0.8313, 0.1734, 0.9994], ["N", 0.1673, 0.6656, 0.0132], ["N", 0.3333, 0.9933, 0.0157], ["N", 0.1696, 0.1683, 0.0136], ["N", 0.3304, 0.4991, 0.0125], ["N", 0.5056, 0.8285, 0.0129], ["N", 0.4996, 0.3357, 0.0142], ["N", 0.6768, 0.6657, 0.0114], ["N", 0.8343, 0.001, 0.0086], ["N", 0.6635, 0.1672, 0.0132], ["N", 0.8354, 0.4957, 0.0098], ["N", 0.0058, 0.836, 0.0123], ["N", 0.9991, 0.3305, 0.013], ["Ga", 0.1666, 0.6661, 0.0507], ["Ga", 0.3327, 0.9981, 0.0525], ["Ga", 0.1664, 0.1672, 0.0513], ["Ga", 0.3325, 0.4999, 0.0506], ["Ga", 0.5009, 0.8315, 0.0507], ["Ga", 0.5011, 0.3346, 0.0515], ["Ga", 0.669, 0.6672, 0.0499], ["Ga", 0.833, 0.0002, 0.0493], ["Ga", 0.6667, 0.1676, 0.0509], ["Ga", 0.8341, 0.4995, 0.0492], ["Ga", 0.0007, 0.8334, 0.0504], ["Ga", 0.9999, 0.3336, 0.0505], ["N", 0.0, 0.5, 0.0631], ["N", 0.1667, 0.8333, 0.0631], ["N", 0.0, 0.0, 0.0631], ["N", 0.1667, 0.3333, 0.0631], ["N", 0.3333, 0.6667, 0.0631], ["N", 0.3333, 0.1667, 0.0631], ["N", 0.5, 0.5, 0.0631], ["N", 0.6667, 0.8333, 0.0631], ["N", 0.5, 0.0, 0.0631], ["N", 0.6667, 0.3333, 0.0631], ["N", 0.8333, 0.6667, 0.0631], ["N", 0.8333, 0.1667, 0.0631], ["Ga", 0.0, 0.5, 0.1013], ["Ga", 0.1667, 0.8333, 0.1013], ["Ga", 0.0, 0.0, 0.1013], ["Ga", 0.1667, 0.3333, 0.1013], ["Ga", 0.3333, 0.6667, 0.1013], ["Ga", 0.3333, 0.1667, 0.1013], ["Ga", 0.5, 0.5, 0.1013], ["Ga", 0.6667, 0.8333, 0.1013], ["Ga", 0.5, 0.0, 0.1013], ["Ga", 0.6667, 0.3333, 0.1013], ["Ga", 0.8333, 0.6667, 0.1013], ["Ga", 0.8333, 0.1667, 0.1013], ["N", 0.1667, 0.6667, 0.1137], ["N", 0.3333, 1.0, 0.1137], ["N", 0.1667, 0.1667, 0.1137], ["N", 0.3333, 0.5, 0.1137], ["N", 0.5, 0.8333, 0.1137], ["N", 0.5, 0.3333, 0.1137], ["N", 0.6667, 0.6667, 0.1137], ["N", 0.8333, 1.0, 0.1137], ["N", 0.6667, 0.1667, 0.1137], ["N", 0.8333, 0.5, 0.1137], ["N", 0.0, 0.8333, 0.1137], ["N", 1.0, 0.3333, 0.1137], ["Ga", 0.1667, 0.6667, 0.1519], ["Ga", 0.3333, 1.0, 0.1519], ["Ga", 0.1667, 0.1667, 0.1519], ["Ga", 0.3333, 0.5, 0.1519], ["Ga", 0.5, 0.8333, 0.1519], ["Ga", 0.5, 0.3333, 0.1519], ["Ga", 0.6667, 0.6667, 0.1519], ["Ga", 0.8333, 1.0, 0.1519], ["Ga", 0.6667, 0.1667, 0.1519], ["Ga", 0.8333, 0.5, 0.1519], ["Ga", 0.0, 0.8333, 0.1519], ["Ga", 1.0, 0.3333, 0.1519], ["N", 0.0, 0.5, 0.1644], ["N", 0.1667, 0.8333, 0.1644], ["N", 0.0, 0.0, 0.1644], ["N", 0.1667, 0.3333, 0.1644], ["N", 0.3333, 0.6667, 0.1644], ["N", 0.3333, 0.1667, 0.1644], ["N", 0.5, 0.5, 0.1644], ["N", 0.6667, 0.8333, 0.1644], ["N", 0.5, 0.0, 0.1644], ["N", 0.6667, 0.3333, 0.1644], ["N", 0.8333, 0.6667, 0.1644], ["N", 0.8333, 0.1667, 0.1644], ["Ga", 0.0, 0.5, 0.2025], ["Ga", 0.1667, 0.8333, 0.2025], ["Ga", 0.0, 0.0, 0.2025], ["Ga", 0.1667, 0.3333, 0.2025], ["Ga", 0.3333, 0.6667, 0.2025], ["Ga", 0.3333, 0.1667, 0.2025], ["Ga", 0.5, 0.5, 0.2025], ["Ga", 0.6667, 0.8333, 0.2025], ["Ga", 0.5, 0.0, 0.2025], ["Ga", 0.6667, 0.3333, 0.2025], ["Ga", 0.8333, 0.6667, 0.2025], ["Ga", 0.8333, 0.1667, 0.2025], ["N", 0.1667, 0.6667, 0.215], ["N", 0.3333, 1.0, 0.215], ["N", 0.1667, 0.1667, 0.215], ["N", 0.3333, 0.5, 0.215], ["N", 0.5, 0.8333, 0.215], ["N", 0.5, 0.3333, 0.215], ["N", 0.6667, 0.6667, 0.215], ["N", 0.8333, 1.0, 0.215], ["N", 0.6667, 0.1667, 0.215], ["N", 0.8333, 0.5, 0.215], ["N", 0.0, 0.8333, 0.215], ["N", 1.0, 0.3333, 0.215], ["H", 0.3333, 1.0, 0.2349], ["H", 0.1667, 0.1667, 0.2349], ["H", 0.3333, 0.5, 0.2349], ["H", 0.5, 0.8333, 0.2349], ["H", 0.6667, 0.6667, 0.2349], ["H", 0.6667, 0.1667, 0.2349], ["H", 0.8333, 0.5, 0.2349], ["H", 0.0, 0.8333, 0.2349], ["H", 1.0, 0.3333, 0.2349], ["O", 0.0275, 0.9254, 0.8847], ["O", 0.0769, 0.5138, 0.9654], ["O", 0.7323, 0.2005, 0.8576], ["O", 0.2708, 0.13, 0.8817], ["O", 0.4765, 0.8393, 0.6175], ["O", 0.3048, 0.975, 0.7564], ["O", 0.1115, 0.1448, 0.9143], ["Al", 0.7503, 0.7058, 0.6131], ["P", 0.3776, 0.5442, 0.9029], ["O", 0.5046, 0.8876, 0.6924], ["P", 0.5843, 0.6393, 0.9476], ["O", 0.8067, 0.2491, 0.9681], ["Al", 0.0477, 0.8657, 0.9462], ["O", 0.7622, 0.6696, 0.8018], ["O", 0.4008, 0.6445, 0.7096], ["O", 0.0899, 0.0367, 0.5811], ["Al", 0.4011, 0.1499, 0.7628], ["O", 0.7287, 0.5649, 0.6323], ["O", 0.6691, 0.9868, 0.8097], ["P", 0.8939, 0.7989, 0.9011], ["P", 0.7133, 0.5309, 0.7918], ["Al", 0.493, 0.7182, 0.7405], ["P", 0.2547, 0.2252, 0.6482], ["P", 0.9322, 0.2044, 0.6014], ["O", 0.9521, 0.6608, 0.6592], ["O", 0.841, 0.2036, 0.5788], ["O", 0.515, 0.1103, 0.8366], ["O", 0.6392, 0.3216, 0.5803], ["O", 0.768, 0.7416, 0.8854], ["O", 0.3524, 0.0285, 0.697], ["O", 0.575, 0.2016, 0.7556], ["O", 0.186, 0.6635, 0.6212], ["O", 0.78, 0.976, 0.6961], ["O", 0.0624, 0.5201, 0.5813], ["P", 0.8719, 0.3761, 0.7847], ["P", 0.8185, 0.2762, 0.938], ["Al", 0.8349, 0.5778, 0.9361], ["P", 0.4509, 0.4362, 0.7647], ["Al", 0.9573, 0.8211, 0.6639], ["O", 0.0171, 0.429, 0.7908], ["O", 0.6415, 0.8754, 0.5807], ["O", 0.0786, 0.017, 0.9657], ["O", 0.4538, 0.9304, 0.7865], ["O", 0.4818, 0.1747, 0.9277], ["O", 0.5142, 0.044, 0.8839], ["P", 0.2854, 0.0064, 0.6715], ["P", 0.3226, 0.8484, 0.7637], ["O", 0.5074, 0.6467, 0.923], ["Al", 0.6798, 0.1355, 0.825], ["O", 0.6802, 0.5848, 0.9393], ["O", 0.3636, 0.1216, 0.9715], ["O", 0.2019, 0.7308, 0.7755], ["O", 0.1858, 0.9722, 0.9224], ["P", 0.4459, 0.3195, 0.8122], ["P", 0.5287, 0.1837, 0.5934], ["Al", 0.9964, 0.9854, 0.6109], ["O", 0.5188, 0.053, 0.5808], ["O", 0.8841, 0.0529, 0.6093], ["O", 0.3706, 0.6328, 0.8828], ["O", 0.9077, 0.8704, 0.9277], ["O", 0.9411, 0.6898, 0.9104], ["O", 0.4071, 0.8218, 0.7431], ["O", 0.4114, 0.4299, 0.8932], ["O", 0.0893, 0.276, 0.5931], ["P", 0.6914, 0.1771, 0.7471], ["O", 0.7038, 0.1442, 0.9251], ["P", 0.8543, 0.551, 0.6399], ["O", 0.6905, 0.1244, 0.6628], ["O", 0.398, 0.6645, 0.5809], ["O", 0.4761, 0.5366, 0.9671], ["P", 0.085, 0.6389, 0.5994], ["O", 0.3438, 0.1538, 0.6564], ["Al", 0.1163, 0.4192, 0.944], ["O", 0.3825, 0.2942, 0.7518], ["P", 0.4529, 0.2356, 0.9517], ["P", 0.3565, 0.8488, 0.9552], ["Al", 0.7368, 0.2373, 0.6384], ["O", 0.6002, 0.7382, 0.678], ["O", 0.3889, 0.8787, 0.9264], ["O", 0.1347, 0.2956, 0.9648], ["O", 0.3801, 0.1684, 0.5886], ["O", 0.5772, 0.1937, 0.6213], ["O", 0.2534, 0.4733, 0.9222], ["P", 0.456, 0.7357, 0.6858], ["P", 0.7269, 0.8204, 0.6984], ["O", 0.8383, 0.7877, 0.6897], ["O", 0.4853, 0.9741, 0.968], ["O", 0.2141, 0.842, 0.9637], ["O", 0.4062, 0.4153, 0.7948], ["O", 0.6981, 0.1543, 0.7188], ["O", 0.9274, 0.6958, 0.9635], ["Al", 0.4098, 0.3001, 0.8741], ["O", 0.5905, 0.3399, 0.9655], ["O", 0.8252, 0.7342, 0.5827], ["O", 0.5824, 0.8002, 0.7734], ["O", 0.6124, 0.4072, 0.812], ["O", 0.3557, 0.2904, 0.9437], ["O", 0.3497, 0.7142, 0.9645], ["O", 0.5625, 0.2853, 0.8735], ["O", 0.8987, 0.842, 0.632], ["O", 0.3249, 0.3483, 0.5705], ["Al", 0.3345, 0.7852, 0.6388], ["O", 0.3593, 0.685, 0.6627], ["O", 0.6139, 0.488, 0.7664], ["O", 0.3115, 0.916, 0.6515], ["O", 0.7577, 0.265, 0.8019], ["O", 0.3963, 0.1858, 0.7971], ["O", 0.8984, 0.2748, 0.6234], ["O", 0.6643, 0.7679, 0.7255], ["Al", 0.1699, 0.1795, 0.9471], ["O", 0.8076, 0.409, 0.6504], ["P", 0.5791, 0.1621, 0.8642], ["P", 0.5235, 0.7672, 0.598], ["Al", 0.243, 0.2379, 0.5984], ["O", 0.3404, 0.3351, 0.6271], ["O", 0.1488, 0.1106, 0.627], ["O", 0.6875, 0.0521, 0.7626], ["Al", 0.5247, 0.0501, 0.9175], ["O", 0.5834, 0.6877, 0.6128], ["O", 0.3916, 0.3119, 0.839], ["O", 0.9592, 0.304, 0.9278], ["O", 0.8058, 0.4075, 0.9335], ["O", 0.1242, 0.9448, 0.6721], ["O", 0.9362, 0.5814, 0.6127], ["O", 0.8319, 0.3097, 0.7556], ["O", 0.1902, 0.2569, 0.6698], ["Al", 0.6661, 0.0448, 0.691], ["P", 0.5948, 0.9321, 0.7838], ["O", 0.4244, 0.5433, 0.7535], ["P", 0.1514, 0.0461, 0.9005], ["O", 0.8274, 0.4955, 0.7832], ["O", 0.6616, 0.7842, 0.9612], ["O", 0.1241, 0.7731, 0.5842]]}, "structure_after_r2scan": {"lattice_angstrom": [[9.567, 5.524, 0.0], [-9.567, 5.524, 0.0], [0.0, 0.0, 51.295]], "sites_fractional": [["Ga", 0.0054, 0.5018, 0.5466], ["Ga", 0.1601, 0.8298, 0.5479], ["Ga", 0.0084, 0.0033, 0.5473], ["Ga", 0.1747, 0.335, 0.547], ["Ga", 0.3395, 0.6728, 0.5459], ["Ga", 0.3318, 0.1742, 0.549], ["Ga", 0.4769, 0.4839, 0.5464], ["Ga", 0.6636, 0.8363, 0.5469], ["Ga", 0.5015, 0.0075, 0.5457], ["Ga", 0.6684, 0.3359, 0.5453], ["Ga", 0.828, 0.6766, 0.5502], ["Ga", 0.8346, 0.1684, 0.5445], ["N", 0.1708, 0.6709, 0.5346], ["N", 0.3268, 0.0007, 0.5361], ["N", 0.1666, 0.167, 0.5329], ["N", 0.3292, 0.5065, 0.5325], ["N", 0.5004, 0.8415, 0.5334], ["N", 0.4996, 0.3324, 0.5337], ["N", 0.6531, 0.6602, 0.5365], ["N", 0.8362, 0.9989, 0.5354], ["N", 0.6695, 0.1709, 0.5328], ["N", 0.837, 0.5084, 0.5369], ["N", 0.9967, 0.8316, 0.5348], ["N", 0.0064, 0.3365, 0.5345], ["Ga", 0.168, 0.668, 0.4965], ["Ga", 0.3314, 0.0002, 0.4973], ["Ga", 0.167, 0.1667, 0.496], ["Ga", 0.3326, 0.5006, 0.4955], ["Ga", 0.4998, 0.8343, 0.496], ["Ga", 0.499, 0.3326, 0.4961], ["Ga", 0.6645, 0.6652, 0.4974], ["Ga", 0.8344, 0.9994, 0.4967], ["Ga", 0.6666, 0.1669, 0.4955], ["Ga", 0.8342, 0.5023, 0.4974], ["Ga", 0.9996, 0.8331, 0.4969], ["Ga", 0.0023, 0.3344, 0.4964], ["N", 0.0, 0.5, 0.4839], ["N", 0.1667, 0.8333, 0.4839], ["N", 0.0, 0.0, 0.4839], ["N", 0.1667, 0.3333, 0.4839], ["N", 0.3333, 0.6667, 0.4839], ["N", 0.3333, 0.1667, 0.4839], ["N", 0.5, 0.5, 0.4839], ["N", 0.6667, 0.8333, 0.4839], ["N", 0.5, 0.0, 0.4839], ["N", 0.6667, 0.3333, 0.4839], ["N", 0.8333, 0.6667, 0.4839], ["N", 0.8333, 0.1667, 0.4839], ["Ga", 0.0, 0.5, 0.4457], ["Ga", 0.1667, 0.8333, 0.4457], ["Ga", 0.0, 0.0, 0.4457], ["Ga", 0.1667, 0.3333, 0.4457], ["Ga", 0.3333, 0.6667, 0.4457], ["Ga", 0.3333, 0.1667, 0.4457], ["Ga", 0.5, 0.5, 0.4457], ["Ga", 0.6667, 0.8333, 0.4457], ["Ga", 0.5, 0.0, 0.4457], ["Ga", 0.6667, 0.3333, 0.4457], ["Ga", 0.8333, 0.6667, 0.4457], ["Ga", 0.8333, 0.1667, 0.4457], ["N", 0.1667, 0.6667, 0.4332], ["N", 0.3333, 1.0, 0.4332], ["N", 0.1667, 0.1667, 0.4332], ["N", 0.3333, 0.5, 0.4332], ["N", 0.5, 0.8333, 0.4332], ["N", 0.5, 0.3333, 0.4332], ["N", 0.6667, 0.6667, 0.4332], ["N", 0.8333, 1.0, 0.4332], ["N", 0.6667, 0.1667, 0.4332], ["N", 0.8333, 0.5, 0.4332], ["N", 0.0, 0.8333, 0.4332], ["N", 1.0, 0.3333, 0.4332], ["Ga", 0.1667, 0.6667, 0.3951], ["Ga", 0.3333, 1.0, 0.3951], ["Ga", 0.1667, 0.1667, 0.3951], ["Ga", 0.3333, 0.5, 0.3951], ["Ga", 0.5, 0.8333, 0.3951], ["Ga", 0.5, 0.3333, 0.3951], ["Ga", 0.6667, 0.6667, 0.3951], ["Ga", 0.8333, 1.0, 0.3951], ["Ga", 0.6667, 0.1667, 0.3951], ["Ga", 0.8333, 0.5, 0.3951], ["Ga", 0.0, 0.8333, 0.3951], ["Ga", 1.0, 0.3333, 0.3951], ["N", 0.0, 0.5, 0.3826], ["N", 0.1667, 0.8333, 0.3826], ["N", 0.0, 0.0, 0.3826], ["N", 0.1667, 0.3333, 0.3826], ["N", 0.3333, 0.6667, 0.3826], ["N", 0.3333, 0.1667, 0.3826], ["N", 0.5, 0.5, 0.3826], ["N", 0.6667, 0.8333, 0.3826], ["N", 0.5, 0.0, 0.3826], ["N", 0.6667, 0.3333, 0.3826], ["N", 0.8333, 0.6667, 0.3826], ["N", 0.8333, 0.1667, 0.3826], ["Ga", 0.0, 0.5, 0.3445], ["Ga", 0.1667, 0.8333, 0.3445], ["Ga", 0.0, 0.0, 0.3445], ["Ga", 0.1667, 0.3333, 0.3445], ["Ga", 0.3333, 0.6667, 0.3445], ["Ga", 0.3333, 0.1667, 0.3445], ["Ga", 0.5, 0.5, 0.3445], ["Ga", 0.6667, 0.8333, 0.3445], ["Ga", 0.5, 0.0, 0.3445], ["Ga", 0.6667, 0.3333, 0.3445], ["Ga", 0.8333, 0.6667, 0.3445], ["Ga", 0.8333, 0.1667, 0.3445], ["N", 0.1667, 0.6667, 0.332], ["N", 0.3333, 1.0, 0.332], ["N", 0.1667, 0.1667, 0.332], ["N", 0.3333, 0.5, 0.332], ["N", 0.5, 0.8333, 0.332], ["N", 0.5, 0.3333, 0.332], ["N", 0.6667, 0.6667, 0.332], ["N", 0.8333, 1.0, 0.332], ["N", 0.6667, 0.1667, 0.332], ["N", 0.8333, 0.5, 0.332], ["N", 0.0, 0.8333, 0.332], ["N", 1.0, 0.3333, 0.332], ["H", 0.3333, 1.0, 0.3121], ["H", 0.1667, 0.1667, 0.3121], ["H", 0.3333, 0.5, 0.3121], ["H", 0.5, 0.8333, 0.3121], ["H", 0.6667, 0.6667, 0.3121], ["H", 0.6667, 0.1667, 0.3121], ["H", 0.8333, 0.5, 0.3121], ["H", 0.0, 0.8333, 0.3121], ["H", 1.0, 0.3333, 0.3121], ["Ga", 0.0075, 0.4979, 0.9975], ["Ga", 0.1737, 0.8321, 0.0008], ["Ga", 0.0073, 0.0027, 0.9993], ["Ga", 0.1635, 0.3299, 0.0005], ["Ga", 0.3321, 0.6651, 0.0002], ["Ga", 0.3352, 0.1601, 0.005], ["Ga", 0.4991, 0.4996, 0.0014], ["Ga", 0.6652, 0.8244, 0.9973], ["Ga", 0.4998, 0.9959, 0.0034], ["Ga", 0.659, 0.3291, 0.9986], ["Ga", 0.8463, 0.6691, 0.998], ["Ga", 0.8304, 0.1735, 0.9991], ["N", 0.167, 0.6648, 0.0132], ["N", 0.3335, 0.9925, 0.0157], ["N", 0.1688, 0.1669, 0.0133], ["N", 0.3296, 0.4981, 0.0125], ["N", 0.505, 0.8278, 0.0129], ["N", 0.499, 0.3348, 0.014], ["N", 0.6755, 0.6652, 0.0115], ["N", 0.833, 0.0003, 0.0086], ["N", 0.6631, 0.1669, 0.013], ["N", 0.8343, 0.4954, 0.0095], ["N", 0.0062, 0.8356, 0.012], ["N", 0.9985, 0.3301, 0.0129], ["Ga", 0.1665, 0.6662, 0.0506], ["Ga", 0.3328, 0.9979, 0.0524], ["Ga", 0.1663, 0.1671, 0.0511], ["Ga", 0.3322, 0.4999, 0.0506], ["Ga", 0.5008, 0.8317, 0.0507], ["Ga", 0.501, 0.3345, 0.0514], ["Ga", 0.6688, 0.6672, 0.05], ["Ga", 0.8326, 0.0, 0.0492], ["Ga", 0.6665, 0.1675, 0.0508], ["Ga", 0.8339, 0.4993, 0.0491], ["Ga", 0.001, 0.8334, 0.0503], ["Ga", 0.9998, 0.3336, 0.0504], ["N", 0.0, 0.5, 0.0631], ["N", 0.1667, 0.8333, 0.0631], ["N", 0.0, 0.0, 0.0631], ["N", 0.1667, 0.3333, 0.0631], ["N", 0.3333, 0.6667, 0.0631], ["N", 0.3333, 0.1667, 0.0631], ["N", 0.5, 0.5, 0.0631], ["N", 0.6667, 0.8333, 0.0631], ["N", 0.5, 0.0, 0.0631], ["N", 0.6667, 0.3333, 0.0631], ["N", 0.8333, 0.6667, 0.0631], ["N", 0.8333, 0.1667, 0.0631], ["Ga", 0.0, 0.5, 0.1013], ["Ga", 0.1667, 0.8333, 0.1013], ["Ga", 0.0, 0.0, 0.1013], ["Ga", 0.1667, 0.3333, 0.1013], ["Ga", 0.3333, 0.6667, 0.1013], ["Ga", 0.3333, 0.1667, 0.1013], ["Ga", 0.5, 0.5, 0.1013], ["Ga", 0.6667, 0.8333, 0.1013], ["Ga", 0.5, 0.0, 0.1013], ["Ga", 0.6667, 0.3333, 0.1013], ["Ga", 0.8333, 0.6667, 0.1013], ["Ga", 0.8333, 0.1667, 0.1013], ["N", 0.1667, 0.6667, 0.1137], ["N", 0.3333, 1.0, 0.1137], ["N", 0.1667, 0.1667, 0.1137], ["N", 0.3333, 0.5, 0.1137], ["N", 0.5, 0.8333, 0.1137], ["N", 0.5, 0.3333, 0.1137], ["N", 0.6667, 0.6667, 0.1137], ["N", 0.8333, 1.0, 0.1137], ["N", 0.6667, 0.1667, 0.1137], ["N", 0.8333, 0.5, 0.1137], ["N", 0.0, 0.8333, 0.1137], ["N", 1.0, 0.3333, 0.1137], ["Ga", 0.1667, 0.6667, 0.1519], ["Ga", 0.3333, 1.0, 0.1519], ["Ga", 0.1667, 0.1667, 0.1519], ["Ga", 0.3333, 0.5, 0.1519], ["Ga", 0.5, 0.8333, 0.1519], ["Ga", 0.5, 0.3333, 0.1519], ["Ga", 0.6667, 0.6667, 0.1519], ["Ga", 0.8333, 1.0, 0.1519], ["Ga", 0.6667, 0.1667, 0.1519], ["Ga", 0.8333, 0.5, 0.1519], ["Ga", 0.0, 0.8333, 0.1519], ["Ga", 1.0, 0.3333, 0.1519], ["N", 0.0, 0.5, 0.1644], ["N", 0.1667, 0.8333, 0.1644], ["N", 0.0, 0.0, 0.1644], ["N", 0.1667, 0.3333, 0.1644], ["N", 0.3333, 0.6667, 0.1644], ["N", 0.3333, 0.1667, 0.1644], ["N", 0.5, 0.5, 0.1644], ["N", 0.6667, 0.8333, 0.1644], ["N", 0.5, 0.0, 0.1644], ["N", 0.6667, 0.3333, 0.1644], ["N", 0.8333, 0.6667, 0.1644], ["N", 0.8333, 0.1667, 0.1644], ["Ga", 0.0, 0.5, 0.2025], ["Ga", 0.1667, 0.8333, 0.2025], ["Ga", 0.0, 0.0, 0.2025], ["Ga", 0.1667, 0.3333, 0.2025], ["Ga", 0.3333, 0.6667, 0.2025], ["Ga", 0.3333, 0.1667, 0.2025], ["Ga", 0.5, 0.5, 0.2025], ["Ga", 0.6667, 0.8333, 0.2025], ["Ga", 0.5, 0.0, 0.2025], ["Ga", 0.6667, 0.3333, 0.2025], ["Ga", 0.8333, 0.6667, 0.2025], ["Ga", 0.8333, 0.1667, 0.2025], ["N", 0.1667, 0.6667, 0.215], ["N", 0.3333, 1.0, 0.215], ["N", 0.1667, 0.1667, 0.215], ["N", 0.3333, 0.5, 0.215], ["N", 0.5, 0.8333, 0.215], ["N", 0.5, 0.3333, 0.215], ["N", 0.6667, 0.6667, 0.215], ["N", 0.8333, 1.0, 0.215], ["N", 0.6667, 0.1667, 0.215], ["N", 0.8333, 0.5, 0.215], ["N", 0.0, 0.8333, 0.215], ["N", 1.0, 0.3333, 0.215], ["H", 0.3333, 1.0, 0.2349], ["H", 0.1667, 0.1667, 0.2349], ["H", 0.3333, 0.5, 0.2349], ["H", 0.5, 0.8333, 0.2349], ["H", 0.6667, 0.6667, 0.2349], ["H", 0.6667, 0.1667, 0.2349], ["H", 0.8333, 0.5, 0.2349], ["H", 0.0, 0.8333, 0.2349], ["H", 1.0, 0.3333, 0.2349], ["O", 0.0216, 0.9254, 0.8838], ["O", 0.0714, 0.5135, 0.9648], ["O", 0.729, 0.1915, 0.8586], ["O", 0.2676, 0.124, 0.882], ["O", 0.4688, 0.8379, 0.6181], ["O", 0.2998, 0.9696, 0.7568], ["O", 0.1076, 0.1437, 0.9138], ["Al", 0.7404, 0.7046, 0.6131], ["P", 0.373, 0.5361, 0.9031], ["O", 0.4878, 0.8861, 0.6961], ["P", 0.5792, 0.6345, 0.9474], ["O", 0.8041, 0.2472, 0.9677], ["Al", 0.0215, 0.8627, 0.9443], ["O", 0.7565, 0.6585, 0.8037], ["O", 0.3851, 0.6379, 0.7102], ["O", 0.0871, 0.0373, 0.5804], ["Al", 0.389, 0.1418, 0.7649], ["O", 0.7154, 0.558, 0.6307], ["O", 0.6657, 0.9833, 0.8091], ["P", 0.8852, 0.7985, 0.8994], ["P", 0.7042, 0.5216, 0.7927], ["Al", 0.4741, 0.7068, 0.7416], ["P", 0.2329, 0.2166, 0.6478], ["P", 0.9209, 0.1953, 0.6015], ["O", 0.9308, 0.6547, 0.6598], ["O", 0.8332, 0.2021, 0.579], ["O", 0.5159, 0.1068, 0.8363], ["O", 0.6338, 0.3191, 0.5806], ["O", 0.7648, 0.7328, 0.8823], ["O", 0.3383, 0.0243, 0.6974], ["O", 0.5676, 0.201, 0.76], ["O", 0.1797, 0.6676, 0.6216], ["O", 0.7627, 0.9772, 0.6989], ["O", 0.0557, 0.5201, 0.5819], ["P", 0.8707, 0.3738, 0.7847], ["P", 0.8153, 0.2754, 0.9377], ["Al", 0.8294, 0.576, 0.9358], ["P", 0.4416, 0.4297, 0.7657], ["Al", 0.9412, 0.8177, 0.6645], ["O", 0.0193, 0.4369, 0.7881], ["O", 0.6306, 0.8733, 0.5807], ["O", 0.0646, 0.0139, 0.9646], ["O", 0.4438, 0.923, 0.7878], ["O", 0.4718, 0.167, 0.9274], ["O", 0.5063, 0.0361, 0.8837], ["P", 0.2715, 0.0046, 0.6719], ["P", 0.304, 0.8391, 0.7671], ["O", 0.5008, 0.643, 0.9231], ["Al", 0.6823, 0.1311, 0.8257], ["O", 0.6738, 0.5805, 0.9377], ["O", 0.3571, 0.1158, 0.9715], ["O", 0.1813, 0.7396, 0.7815], ["O", 0.1713, 0.9642, 0.9225], ["P", 0.4353, 0.3125, 0.8133], ["P", 0.5225, 0.1808, 0.5935], ["Al", 0.9861, 0.974, 0.6095], ["O", 0.514, 0.0512, 0.5806], ["O", 0.8738, 0.0419, 0.6074], ["O", 0.3631, 0.6196, 0.8822], ["O", 0.8879, 0.8731, 0.9251], ["O", 0.9381, 0.698, 0.9114], ["O", 0.3695, 0.7886, 0.7467], ["O", 0.4106, 0.423, 0.8945], ["O", 0.078, 0.2704, 0.5937], ["P", 0.6768, 0.1728, 0.7486], ["O", 0.6996, 0.1451, 0.9245], ["P", 0.8412, 0.5471, 0.6396], ["O", 0.6725, 0.1175, 0.6639], ["O", 0.3867, 0.6657, 0.5811], ["O", 0.4742, 0.5299, 0.967], ["P", 0.0781, 0.6397, 0.5998], ["O", 0.3266, 0.1544, 0.6582], ["Al", 0.1121, 0.4181, 0.9439], ["O", 0.3752, 0.2871, 0.753], ["P", 0.4461, 0.229, 0.9516], ["P", 0.3571, 0.8451, 0.9555], ["Al", 0.725, 0.2295, 0.6392], ["O", 0.5864, 0.7448, 0.6788], ["O", 0.3871, 0.8737, 0.9266], ["O", 0.1296, 0.2942, 0.9647], ["O", 0.3748, 0.1657, 0.5884], ["O", 0.5678, 0.1884, 0.6215], ["O", 0.2487, 0.4661, 0.9223], ["P", 0.4414, 0.7371, 0.6876], ["P", 0.7114, 0.8215, 0.6998], ["O", 0.8234, 0.7916, 0.6901], ["O", 0.488, 0.972, 0.9678], ["O", 0.2177, 0.8379, 0.9644], ["O", 0.3974, 0.4096, 0.7959], ["O", 0.6721, 0.1556, 0.7198], ["O", 0.9175, 0.6982, 0.9628], ["Al", 0.4078, 0.2943, 0.8749], ["O", 0.5854, 0.3327, 0.9649], ["O", 0.8232, 0.7436, 0.5829], ["O", 0.5701, 0.7926, 0.7736], ["O", 0.6012, 0.3934, 0.8118], ["O", 0.3494, 0.2846, 0.9439], ["O", 0.3524, 0.7105, 0.9645], ["O", 0.5594, 0.2786, 0.8734], ["O", 0.8863, 0.8379, 0.6322], ["O", 0.3169, 0.3443, 0.5707], ["Al", 0.327, 0.7897, 0.6392], ["O", 0.347, 0.6919, 0.6641], ["O", 0.6053, 0.4885, 0.7672], ["O", 0.3034, 0.922, 0.651], ["O", 0.7697, 0.2645, 0.8038], ["O", 0.3774, 0.1756, 0.799], ["O", 0.8833, 0.2574, 0.6244], ["O", 0.6473, 0.7602, 0.7263], ["Al", 0.1636, 0.1785, 0.9467], ["O", 0.7985, 0.4044, 0.6492], ["P", 0.5756, 0.1549, 0.8642], ["P", 0.5134, 0.7656, 0.5982], ["Al", 0.2301, 0.2302, 0.5982], ["O", 0.3215, 0.3274, 0.6271], ["O", 0.137, 0.0985, 0.6263], ["O", 0.6686, 0.0401, 0.7616], ["Al", 0.5197, 0.0457, 0.9174], ["O", 0.5725, 0.6834, 0.6122], ["O", 0.3863, 0.3112, 0.8403], ["O", 0.9557, 0.3031, 0.9273], ["O", 0.8037, 0.4076, 0.9331], ["O", 0.11, 0.9376, 0.6722], ["O", 0.9299, 0.5846, 0.613], ["O", 0.8228, 0.2984, 0.7563], ["O", 0.1568, 0.2439, 0.6678], ["Al", 0.6479, 0.0442, 0.6928], ["P", 0.5838, 0.9247, 0.784], ["O", 0.409, 0.5319, 0.7542], ["P", 0.1455, 0.0427, 0.9003], ["O", 0.8126, 0.4821, 0.7825], ["O", 0.6577, 0.7786, 0.9612], ["O", 0.1156, 0.7721, 0.584]]}, "definitions": "The barrier for holes is the channel's valence edge less the insulator's, and that for electrons is the insulator's conduction edge less the channel's. By our own rule, the glass's valence edge passes over one filled level for every 20 anions, which in oxides usually puts it 0.2 to 0.7 eV under the highest, and with nitrogen can put it further. Its conduction edge passes over up to as many empty levels that are spread over fewer than ten atoms.", "run_times": ["r²SCAN and HSE06 on the channel's crystal (4 atoms): 11 s on 16 vCPUs (Intel Xeon).", "melt, quench and vibrations of the glass with PET-MAD, 6 runs (118 atoms): 1,364 to 1,932 s each on 4 vCPUs (AMD EPYC, Intel Xeon).", "r²SCAN relaxation of the glass in the DFT code, 6 runs (118 atoms): 126 to 935 s each on 16 vCPUs (AMD EPYC, Intel Xeon).", "levels of the glass in the DFT code, once with HSE06 and twice with dielectric-dependent PBE0, 6 runs (118 atoms): 244 to 458 s each on 16 vCPUs (AMD EPYC, Intel Xeon).", "melt and quench of the insulator on the channel with PET-MAD, 10 runs (301 atoms): 722 to 1,872 s each on 16 vCPUs (AMD EPYC, Intel Xeon).", "r²SCAN relaxation of the stack in the DFT code, 10 runs (391 atoms): 508 to 863 s each on 16 vCPUs (AMD EPYC, Intel Xeon)."]}